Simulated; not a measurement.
{"formula": "Zr6Co16Ge7", "space_group": "Fm-3m", "property": "pair of antisites", "of": {"defect": "Co and Ge on each other's sites", "charge": 0}, "method": {"name": "r²SCAN supercell, relaxed in a fixed cell", "program": "dft", "known_error": "It wasn't checked against measurement; in our tests larger cells changed it by up to 0.52 eV, and may change it by more where the two atoms aren't neighbours or leave their sites."}, "notes": ["Two nearby atoms of unlike elements, from among Co, Ge and Zr, were exchanged in an antiferromagnetic supercell of 58 atoms that repeats every 8.2 Å, and all atoms were relaxed in the fixed cell.", "An element's sites are numbered in the order in which the structure lists them.", "The remaining notes are on the crystal's structure and ground state.", "r²SCAN puts the magnetic metals Cr, Fe and Co too low in energy beside many of their compounds, so one that has been made can seem unstable, most of all where that element is among its competing phases.", "r²SCAN can give a metal moments that are too large, or that the real one lacks, and can choose the wrong order."], "structure": {"cell": {"a": 11.574}, "sites": [["Zr", "24e", 0.2907, 0, 0], ["Co", "32f", 0.1206, 0.1206, 0.1206], ["Co", "32f", 0.3258, 0.3258, 0.3258], ["Ge", "4a", 0, 0, 0], ["Ge", "24d", 0, 0.25, 0.25]], "relaxed_in": "r²SCAN", "starting_structure": "a calculated one from the Materials Project"}, "values": {"energy_to_exchange_two_nearby_atoms_eV": 1.73}, "ground_state": {"method": "r²SCAN", "program": "dft", "energy_above_hull_meV_per_atom": 37, "magnetic_order": "antiferromagnetic"}, "notes_on_the_results": {"notes": ["The cheapest pair is Co2–Ge2 (2.37 Å), whose exchange takes 1.73 eV.", "The mean distance to the atoms that were nearest to each site goes from 2.46 to 2.49 Å with Ge on Co2's site (7 Co and 2 Ge, which end at 2.32 to 2.57 Å) and from 2.45 to 2.43 Å with Co on Ge2's site (7 Co and 1 Ge, which end at 2.26 to 2.59 Å).", "The exchanged atoms' moments: Co +1.6 μB, against −1.4 on its own site. Each is counted in a sphere whose size follows the atom's shortest bond, so part of a change can come from that. It has a net moment of 4.22 μB.", "A learned potential (PET-OMat) gave DFT its first guesses, and found no other low minimum by pushing the atoms around this pair, leaving aside any in which it goes back. Also relaxed: Co1–Ge2 (2.54 Å), 0.38 eV higher. That comparison is only on the relaxation's coarser k-points. Further pairs were relaxed only with that potential, which puts Co1–Ge1 (2.42 Å), Co2–Ge1 (4.73 Å), Co1–Zr (2.79 Å) and 3 more higher, though it can misrank them."]}, "run_times": {"this_property": ["The learned potential PET-OMat, relaxations of a supercell with an antisite pair (58 atoms, 8 defect positions): 45 s on 16 vCPUs (Intel Xeon).", "r²SCAN relaxation in a fixed cell, 4 runs (58 atoms, 25 k-points, spin-polarised): from 4.3 min (4 steps) to 5.6 min (5 steps) on 16 vCPUs (Intel Xeon), summing to 20 min.", "r²SCAN single point, 4 runs (spin-polarised): from 2.8 min (58 atoms, 25 k-points) to 23 min (58 atoms, 196 k-points) on 16 vCPUs (Intel Xeon), summing to 45 min.", "r²SCAN single point (29 atoms, 50 k-points, spin-polarised): 2.0 min on 4 vCPUs (Intel Xeon).", "Together these used 18 vCPU-hours.", "Its runs, timed or not, include those on the perfect crystal."]}}